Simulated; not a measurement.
{"formula": "AgInS2", "space_group": "R-3m", "property": "point defect", "of": {"defect": "F on S's site"}, "method": {"name": "HSE06 supercell at one k-point, with the atoms held where r²SCAN left them after a search in PBEsol, and corrected for its size", "program": "VASP 6.6.1, with our DFT code for the band gap and the permittivities, and pydefect 0.10.1 for the correction", "known_error": "Twenty donors' levels were 0.13 eV from measured ones on average, but the eight deeper than 0.1 eV were 0.3 off and the worst 1.2."}, "notes": ["Charges from +1 to −1 were calculated, in a supercell of 48 atoms whose images lie 10.2 Å apart. There, at one mean-value k-point, away from Γ, VASP relaxed eight defect structures with PBEsol, and then, with r²SCAN, the best at each charge that the defect held. A relaxation stops, often at its first step in the second functional, once it is predicted to gain under 4 meV more in the first or 8 meV in the second, and that gain is counted. One that runs out of steps may have up to 50 meV left. The size correction (after Kumagai and Oba) uses a static permittivity of 17 to 28 by axis. Across a direct gap of only 0.43 eV that permittivity may be too large, and so the correction too small.", "Only the nearest neighbours are listed, so longer bonds may be left out.", "A shallow level's depth isn't the hybrid's own, since the model takes its mass and permittivity from the study in r²SCAN.", "The remaining notes are on the crystal's structure and ground state.", "The measured crystal that matches it was made under high pressure, and may be only metastable at normal pressure.", "A real form can lie above another if it is made at high pressure or temperature. DFT can also misrank two forms, as r²SCAN puts rutile above anatase, and hcp Co above bcc.", "r²SCAN puts Cu's and Ag's filled d levels too high, so such a compound's gap is typically 0.6 to 1.1 eV too narrow, and can close."], "caution": "Some of these results are doubtful; see the notes after them.", "structure": {"cell": {"a": 3.787, "c": 19.266}, "sites": [["Ag", "3a", 0, 0, 0], ["In", "3b", 0, 0, 0.5], ["S", "6c", 0, 0, 0.2442]], "relaxed_in": "r²SCAN", "starting_structure": "a calculated one from the Materials Project"}, "values": {"host_band_gap_eV": 0.91, "stable_charges": [1, 0], "transition_levels": [{"charges": "+1/0", "above_valence_band_eV": 0.9, "below_conduction_band_eV": 0.01, "kind": "shallow donor"}]}, "ground_state": {"method": "r²SCAN", "program": "our DFT code", "energy_above_hull_meV_per_atom": 44, "magnetic_order": "none"}, "notes_on_the_results": {"notes": ["VASP then ran HSE06 on two of the defect's structures and on the perfect cell, with the atoms held. Those are the states that were stable in r²SCAN or might become so, and the hybrid hasn't tested any other charge. The valence-band top is the perfect cell's highest level, moved by r²SCAN's step from its k-point to the true top, and the gap of 0.9 eV is HSE06's by our DFT code.", "As the Fermi level rises through the gap, the defect's charge goes from +1 to 0. (+1/0) is shallow: no deeper state of its electron was found, and a hydrogen-like model with a calculated band mass of 0.42 free-electron masses binds it by roughly 0.01 eV. No negative state was found to be stable in the gap.", "Counting from the valence-band top, the study from r²SCAN's energies, in the same gap, has (+1/0) shallow, about 0.01 eV from the conduction-band bottom by a hydrogen-like model.", "At a charge of +1, it has 3 In at 2.37 to 2.42 Å, where S had 3 In at 2.65 Å and 3 Ag at 2.78 Å (of which 3 Ag are now 3.25 Å away), and lies 0.6 Å off the site.", "In HSE06 some of the charge is in a band at a charge of 0, so that state is left out.", "At a charge of −1 the extra electrons spread widely from each of the search's usual starting structures that settled in PBEsol, whose conduction band lies too low. So four distorted starting structures were relaxed again at a k-point where that band lies 0.54 eV higher. None gave a settled structure with those electrons localised in the gap. A DX centre isn't ruled out.", "These further numbers aren't settled. A state at a charge of 0 isn't counted, since some of the charge is in a band. If it is counted, then by HSE06's own states, at +1 and 0, (+1/0) lies 0.50 eV inside the conduction band. The energy of so spread an electron depends on the cell. At its one k-point, the perfect crystal's lowest empty level lies 0.64 eV above the conduction-band bottom, and the electron gains up to 0.14 eV by exchange with itself.", "The remaining notes are on the crystal's structure and ground state.", "The crystal lies 44 meV per atom above another structure of this formula, a measured one (COD 1509402) in space group I-42d."]}, "run_times": {"this_property": ["Our DFT code, r²SCAN single point (4 atoms, 108 k-points): 2 s on 4 vCPUs (AMD EPYC).", "Our DFT code, HSE06 single point with band energies (4 atoms, 196 k-points, bands at 2 k-points): 20 s on 16 vCPUs (AMD EPYC).", "Our DFT code, HSE06 single point (4 atoms, 196 k-points): 10 s on 16 vCPUs (AMD EPYC).", "Our DFT code, r²SCAN single point with band energies (4 atoms, 256 k-points, bands at 4 k-points): 3 s on 4 vCPUs (AMD EPYC).", "Our DFT code, r²SCAN DFPT Γ-point phonons, permittivity and Born charges with their ground state (4 atoms, 500 k-points, 2,916-point k-mesh for the density and further k-points of its own for the field's response): 32 s on 16 vCPUs (AMD EPYC).", "pydefect, finite-size charge corrections, 8 runs: 2 to 3 s each on 4 vCPUs, summing to 17 s.", "Its runs, timed or not, include those on the perfect crystal, and the semilocal search for the defect's structures."]}}